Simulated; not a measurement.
{"formula": "BaRh2Si9", "space_group": "C2/c", "property": "point defect", "of": {"defect": "interstitial H"}, "method": {"name": "DD-RSH-CAM supercell at one k-point, with the atoms held where r²SCAN left them after a search in PBEsol, and corrected for its size", "program": "VASP 6.6.1, with our DFT code for the band gap and the permittivities, and pydefect 0.10.1 for the correction", "known_error": "Hydrogen's levels were 0.13 eV from measured ones on average in eight semiconductors."}, "notes": ["This method can miss carriers that trap themselves on low-spin Co in its oxides, so it may miss one on Rh here, and a shallow level may in truth be deep.", "Only its likeliest places were calculated, so a lower one may have been missed. Only the nearest neighbours are listed, so longer bonds may be left out.", "A shallow level's depth isn't the hybrid's own, since the model takes its mass and permittivity from the study in r²SCAN.", "The remaining notes are on the crystal's structure and ground state.", "In an intermetallic compound, boride, carbide or silicide of a transition metal, the gap in r²SCAN can be too wide as well as too narrow."], "caution": "Some of these results are doubtful; see the notes after them.", "values": {"host_band_gap_eV": 0.17, "stable_charges": [1, 0], "transition_levels": [{"charges": "+1/0", "above_valence_band_eV": 0.17, "below_conduction_band_eV": 0.0, "kind": "shallow donor"}]}, "structure": {"cell": {"a": 6.235, "b": 21.366, "c": 6.249, "beta": 90.36}, "sites": [["Ba", "4e", 0, 0.1869, 0.25], ["Rh", "4e", 0, 0.569, 0.25], ["Rh", "4e", 0, 0.9318, 0.25], ["Si", "4e", 0, 0.7504, 0.25], ["Si", "8f", 0.0006, 0.3402, 0.5248], ["Si", "8f", 0.1264, 0.0435, 0.1113], ["Si", "8f", 0.128, 0.4555, 0.3889], ["Si", "8f", 0.2267, 0.159, 0.7528]], "relaxed_in": "r²SCAN", "starting_structure": "a calculated one from the Materials Project"}, "ground_state": {"method": "r²SCAN", "program": "our DFT code", "energy_above_hull_meV_per_atom": 11, "magnetic_order": "none"}, "notes_on_the_results": {"notes": ["Those differ slightly, which adds to the error of any difference between the runs, and can by itself fail a check.", "Charges from +1 to −1 were calculated, in a supercell of 96 atoms whose images lie 12.5 Å apart. There, at one mean-value k-point, away from Γ, VASP relaxed twelve defect structures with PBEsol, and then, with r²SCAN, the best at each charge that the defect held. A relaxation stops, often at its first step in the second functional, once it is predicted to gain under 4 meV more in the first or 8 meV in the second, and that gain is counted. One that runs out of steps may have up to 50 meV left. The size correction (after Kumagai and Oba) uses a static permittivity of 30 to 45 by axis, from our DFT code's perturbation theory with r²SCAN. That functional gives this crystal a direct gap of only 0.30 eV, so the permittivity is a rough one, from a coarse k-mesh that avoids the points of high symmetry.", "VASP then ran DD-RSH-CAM on two of the defect's structures and on the perfect cell, with the atoms held. Those are the states that were stable in r²SCAN or might become so, and the hybrid hasn't tested any other charge. The valence-band top is the perfect cell's highest level, moved by r²SCAN's step from its k-point to the true top, and the gap of 0.2 eV is DD-RSH-CAM's by our DFT code. DD-RSH-CAM's share of exact exchange falls from 100% at short range to 4% at long range, which is the inverse of the crystal's electronic permittivity, and is half way between at 0.4 Å. Where a band edge is made of d levels whose shell isn't full, DD-RSH-CAM's gap can be far too wide: by 1 to 3 eV in the monoxides from MnO to NiO (Liu et al., 2020, J. Phys.: Condens. Matter 32, 015502). In our tests it is 0.7 eV too wide in TiO₂, whose shell is empty, and in LiCoO₂, whose cobalt has no moment, it is 6.5 eV where HSE06 gives 4.2.", "As the Fermi level rises through the gap, the defect's charge goes from +1 to 0. (+1/0) is shallow: no deeper state of its electron was found, and a hydrogen-like model with a calculated band mass of 0.64 free-electron masses binds it by under 0.01 eV. No negative state was found to be stable in the gap.", "Counting from the valence-band top, the study from r²SCAN's energies, in HSE06's gap of 0.3 eV, has (+1/0) shallow, under 0.01 eV from the conduction-band bottom by a hydrogen-like model.", "At a charge of +1, it has 1 Si at 1.67 Å and 1 Rh at 1.70 Å.", "In DD-RSH-CAM some of the charge is in a band at a charge of 0, so that state is left out.", "These further numbers aren't settled. A state at a charge of 0 isn't counted, since some of the charge is in a band. If it is counted, then by DD-RSH-CAM's own states, at +1 and 0, (+1/0) lies 0.14 eV inside the conduction band. The energy of so spread an electron depends on the cell. At its one k-point, the perfect crystal's lowest empty level lies 0.32 eV above the conduction-band bottom, and the electron gains up to 0.06 eV by exchange with itself."]}, "run_times": {"this_property": ["Our DFT code, r²SCAN DFPT permittivity and Born charges with their ground state (24 atoms, 96 k-points, further k-points of its own for the field's response): 3.2 min on 16 vCPUs (AMD EPYC 9R45).", "Our DFT code, RPA@r²SCAN dielectric matrix at one q-point with its ground state (24 atoms, 3 k-points, 1,737 empty bands, 150 eV screening cutoff): 1.7 min on 16 vCPUs (Intel Xeon).", "Our DFT code, DD-RSH-CAM single point (24 atoms, 36 k-points): 2.1 min on 32 vCPUs (Intel Xeon).", "Our DFT code, DD-RSH-CAM's screened stand-in single point with band energies, 3 runs (24 atoms, 36 k-points): from 2.9 min (bands at 5 k-points) to 4.9 min (bands at 10 k-points) on 32 vCPUs (Intel Xeon), summing to 12 min.", "Our DFT code, r²SCAN single point (24 atoms, 24 k-points): 6 s on 4 vCPUs (AMD EPYC 9R45).", "Our DFT code, HSE06 single point with band energies, 3 runs (24 atoms, 36 k-points): from 2.4 min (bands at 5 k-points) to 3.9 min (bands at 10 k-points) on 32 vCPUs, summing to 8.8 min.", "Our DFT code, r²SCAN single point with band energies (24 atoms, 48 k-points, bands at 4 k-points): 24 s on 4 vCPUs (Intel Xeon Platinum 8375C).", "Our DFT code, r²SCAN DFPT permittivity and Born charges with their ground state (24 atoms, 36 k-points): 35 min on 4 vCPUs (Intel Xeon).", "Our DFT code, r²SCAN DFPT Γ-point phonons with their ground state (24 atoms, 36 k-points): 3.8 min on one H100 GPU.", "pydefect, finite-size charge corrections, 13 runs: 2 to 4 s each on 4 vCPUs, summing to 37 s.", "Its runs, timed or not, include those on the perfect crystal, and the semilocal search for the defect's structures."]}}